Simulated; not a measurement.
{"formula": "BaGeN2", "space_group": "Cmce", "property": "refractive index and optical absorption", "method": {"name": "r²SCAN by independent particles, moved to HSE06's gap, without excitons, local fields, phonons or spin–orbit coupling", "program": "dft", "known_error": "In our tests on 54 crystals with direct gaps over 1.2 eV, it missed the refractive index measured below the gap by 3% on average, while Abbe numbers were about a quarter too high, and absorption near the edge was often only half the measured."}, "notes": ["The onsets share the error of HSE06's gap. In our tests on 150 semiconductors to which it gave 1 to 4 eV, HSE06 missed the measured gap by 0.3 eV on average, and was up to about 1 eV too narrow in ionic ones.", "The remaining notes are on the crystal's structure and ground state.", "The gap in r²SCAN is typically 20 to 30% too narrow, by our tests."], "structure": {"cell": {"a": 5.807, "b": 11.868, "c": 7.701}, "sites": [["Ba", "8f", 0, 0.1715, 0.0714], ["Ge", "8f", 0, 0.0554, 0.6453], ["N", "8e", 0.25, 0.3775, 0.25], ["N", "8f", 0, 0.1004, 0.4066]], "relaxed_in": "r²SCAN", "starting_structure": "a calculated one from the Open Quantum Materials Database"}, "values": {"refractive_index_at_long_wavelengths": 2.25, "electronic_permittivity": 5.07, "refractive_index_at_589_nm": 2.33, "refractive_index_at_589_nm_by_polarisation": {"along a": 2.34, "along b": 2.32, "along c": 2.34}, "birefringence_at_long_wavelengths": 0.019, "birefringence_at_589_nm": 0.022, "abbe_number": 21, "onset_of_direct_absorption_at_1_per_μm_eV": 3.84, "onset_above_band_gap_eV": 0.43, "onset_of_direct_absorption_at_10_per_μm_eV": 4.32, "direct_absorption_at_589_nm_per_μm": 0, "efficiency_of_an_ideal_solar_cell_0.5_μm_thick_by_direct_absorption_percent": 0.2}, "ground_state": {"method": "r²SCAN", "program": "dft", "energy_above_hull_meV_per_atom": 0, "magnetic_order": "none"}, "notes_on_the_results": {"notes": ["Every transition is moved up by 0.71 eV, which makes the least direct gap 3.41 eV, as in HSE06. That is also its band gap.", "The transition across r²SCAN's least direct gap, at Γ, is forbidden or nearly so: its Kane energy 2|p|²/m is under 0.01 eV. The first transition at that point whose mean Kane energy is 1 eV or more lies 0.41 eV higher.", "Direct absorption that is under 1 per μm, but can still matter in a thick piece, begins at the least direct gap of 3.41 eV.", "Some polarisation reaches 1 per μm at 3.82 eV, and at 4.09 eV all of them do, a spread of 0.28 eV. By axis, it is first reached at 3.83 eV along a, 4.09 eV along b and 3.82 eV along c.", "Up to 10 eV, the mean ε₂, smoothed, has peaks of 7.0 at 6.5 eV and 5.6 at 8.5 eV."]}, "run_times": {"this_property": ["HSE06 single point with band energies (16 atoms, 45 k-points, bands at 7 k-points): 22 s on 16 vCPUs (AMD EPYC).", "r²SCAN single point with independent-particle optics, 2 runs (16 atoms, 72 k-points): 14 s (1 k-point for the optics, 48 empty bands) and 8.0 min (75 empty bands) on 4 vCPUs (AMD EPYC).", "Together these used 39 vCPU-minutes."]}}